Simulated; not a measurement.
{"formula": "K2MgU3O11", "space_group": "R-3c", "property": "electric field gradients and quadrupole couplings", "method": {"name": "r²SCAN", "program": "dft", "known_error": "In our tests on 74 crystals, 83 quadrupole couplings of various elements lay typically 10% from the measured ones, and within 25% four times in five, though small ones can be far off."}, "notes": ["The gradients are for atoms at rest. Vzz is the tensor's principal value of largest size. A coupling is the size of eQVzz/h, for the isotope's tabulated quadrupole moment Q (Stone, IAEA, INDC(NDS)-0833, 2021). A site's number counts its element's sites in the structure's order. The gradients are calculated with harder PAW data than usual, which can change the gradients at elements other than U by about a tenth.", "Spin–orbit coupling is left out, which can move the gradients at and beside U. In our tests it moved some heavy elements' by next to nothing, and Bi's in Bi₂Se₃ by over half.", "The remaining notes are on the crystal's structure and ground state.", "Where empty 5f levels set the gap, that in r²SCAN can be far narrower than a hybrid functional's, and we haven't tested it against measurement.", "With spin–orbit coupling a gap in r²SCAN is usually too narrow, so it needn't be nearer the real one than the gap without."], "caution": "The crystal's structure or ground state is in some doubt; see the notes after the results.", "structure": {"cell": {"a": 6.818, "c": 36.439}, "sites": [["K", "12c", 0, 0, 0.1725], ["Mg", "6b", 0, 0, 0], ["U", "18e", 0.3666, 0, 0.25], ["O", "12c", 0, 0, 0.0964], ["O", "18e", 0.7488, 0, 0.25], ["O", "36f", 0.0197, 0.2716, 0.5321]], "relaxed_in": "r²SCAN", "starting_structure": "a guess, made by putting other elements into another crystal's structure, and relaxing or resizing it with learned potentials"}, "values": {"sites": {"K": {"Vzz_1e21_V_per_m2": 0.31, "asymmetry": 0.0, "isotope": "39K", "quadrupole_coupling_size_MHz": 0.458, "highest_NQR_line_MHz": 0.229}, "Mg": {"Vzz_1e21_V_per_m2": 0.34, "asymmetry": 0.0, "isotope": "25Mg", "quadrupole_coupling_size_MHz": 1.62, "highest_NQR_line_MHz": 0.486}, "U": {"Vzz_1e21_V_per_m2": -59.0, "asymmetry": 0.73, "Vzz_axis": "at 83° to its shortest bond (to O)"}, "O1": {"Vzz_1e21_V_per_m2": -2.32, "asymmetry": 0.0, "isotope": "17O", "quadrupole_coupling_size_MHz": 1.43, "highest_NQR_line_MHz": 0.43}, "O2": {"Vzz_1e21_V_per_m2": -2.56, "asymmetry": 0.1, "isotope": "17O", "quadrupole_coupling_size_MHz": 1.59, "highest_NQR_line_MHz": 0.475}, "O3": {"Vzz_1e21_V_per_m2": 2.25, "asymmetry": 0.68, "isotope": "17O", "quadrupole_coupling_size_MHz": 1.39, "highest_NQR_line_MHz": 0.389}}}, "ground_state": {"method": "r²SCAN", "program": "dft", "energy_above_hull_meV_per_atom": 0, "magnetic_order": "none"}, "notes_on_the_results": {"notes": ["The remaining notes are on the crystal's structure and ground state.", "The ground state's band edges weren't searched for again with spin–orbit coupling, so its gap with that may be too wide."]}, "run_times": {"this_property": ["r²SCAN single point with electric field gradients (34 atoms, 100 k-points, 800 eV cutoff): 90 s on 16 vCPUs (Intel Xeon)."]}}